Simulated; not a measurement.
{"formula": "LiRhGa2", "space_group": "Fm-3m", "property": "relaxed structure and formation energy", "method": {"name": "r²SCAN", "program": "dft", "known_error": "On alloys and other crystals with few anions or none in our tests, it missed measured formation enthalpies by 0.05 eV per atom and volumes by 1.5% on average. Its competing phases and elements may have used one too. Put on one zero, their energies agreed within 0.13 meV per atom in nine of ten, but about one magnetic run in fifty ended in another state."}, "notes": ["A learned potential took the relaxation's first steps, and DFT finished it. No distortion of lower symmetry was looked for, except any that an order of spins or orbitals brings, so the crystal may be unstable against one.", "The hull is built from a list of measured and predicted phases of these elements, in the same method. Most of those were relaxed by a learned potential and then loosely by DFT, which in a few left the potential's cell as it was.", "In our tests the cohesive energies of 22 transition metals missed by 0.4 eV per atom on average, and a compound carries its elements' errors in proportion.", "The states at the Fermi level are averaged over about 0.1 eV.", "The formation energy is relative to bcc Li, fcc Rh and α-Ga.", "Our list of phases has no other structure of this formula, so none was compared."], "values": {"formation_energy_eV_per_atom": -0.576, "energy_above_hull_meV_per_atom": 0, "cohesive_energy_eV_per_atom": 3.75, "band_gap_eV": 0.0, "states_at_fermi_level_per_eV_per_atom": 0.34, "unenhanced_sommerfeld_coefficient_mJ_per_K2_per_mol_of_atoms": 0.81, "density_g_per_cm3": 7.64, "volume_Å3_per_atom": 13.55, "magnetic_order": "none", "dimensions_of_bonding": 3, "is_polar": false, "nearest_neighbours_Å": {"Li–Ga": 2.6, "Rh–Ga": 2.6}, "neighbours": {"Li": "8 Ga at 2.60 Å and 6 Rh at 3.00 Å", "Rh": "8 Ga at 2.60 Å and 6 Li at 3.00 Å", "Ga": "4 Rh at 2.60 Å, 4 Li at 2.60 Å and 6 Ga at 3.00 Å"}, "lowest_mixture_of_other_formulas": [{"formula": "Li3Rh2Ga4", "space_group": "P-3m1", "share_of_atoms": 0.654, "formation_energy_eV_per_atom": -0.56, "structure_is_from": "Alexandria"}, {"formula": "Rh3Ga5", "space_group": "P-1", "share_of_atoms": 0.279, "formation_energy_eV_per_atom": -0.633, "structure_is_from": "the Materials Project"}, {"formula": "Li11Ga12", "space_group": "Pm", "share_of_atoms": 0.067, "formation_energy_eV_per_atom": -0.379, "structure_is_from": "our own calculations"}], "energy_above_that_mixture_meV_per_atom": -8}, "measured": ["Measured at an unlisted temperature: a = 6.007 Å (Czybulka et al., Journal of the Less-Common Metals 161, 303, 1990; COD 1527267). The relaxed volume is the same.", "The measured Debye temperature is 320 K, from the low-temperature heat capacity, on a polycrystal (Carnicom et al., 2019).", "The measured electron–phonon coupling is 0.52, by McMillan's formula from the critical temperature, on a polycrystal (Carnicom et al., 2019).", "The measured superconducting critical temperature is 2.4 K, by heat capacity and magnetic susceptibility, on a polycrystal (Carnicom et al., 2019).", "The measured Sommerfeld coefficient is 4.73 mJ/K² per mole of formula units (quoted by Górnicka et al., Scientific Reports, 2021).", "Measured: Sommerfeld coefficient 1.18 mJ/(K² mol of atoms).", "Measured: volume 13.55 Å³/atom (diffraction)."], "structure": {"cell": {"a": 6.007}, "sites": [["Li", "4a", 0, 0, 0], ["Rh", "4b", 0.5, 0.5, 0.5], ["Ga", "8c", 0.25, 0.25, 0.25]], "relaxed_in": "r²SCAN", "before_relaxation": {"source": "a measured one from the Crystallography Open Database", "space_group": "Fm-3m", "cell": {"a": 6.007}, "sites": [["Li", "4a", 0, 0, 0], ["Rh", "4b", 0.5, 0.5, 0.5], ["Ga", "8c", 0.25, 0.25, 0.25]]}}, "notes_on_the_results": {"notes": ["The relaxed crystal is itself among the listed phases, one from the Materials Project, and the Materials Project or the COD lists a sample in its space group.", "No lower state came from starting with parallel or opposed spins."]}, "run_times": {"relaxation_and_ground_state": ["r²SCAN single point, 7 runs: from 5 s (4 atoms, 6×6×6 k-mesh, spin-polarised) to 11 s (8 atoms, 432 k-points, spin-polarised, light settings) on 4 vCPUs (AMD EPYC), summing to 46 s.", "r²SCAN relaxation, 2 runs (4 atoms): 6 s (9×9×9 k-mesh, 4 steps) and 13 s (16×16×16 k-mesh, 5 steps) on 4 vCPUs (AMD EPYC).", "r²SCAN single point with band energies (4 atoms, 9×9×9 k-mesh, bands at 145 k-points): 5 s on 4 vCPUs (AMD EPYC).", "Together these used 4.7 vCPU-minutes."]}}